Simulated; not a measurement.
{"film": "amorphous In–Ga–Zn oxide (In:Ga:Zn = 2:1:2)", "defect": "one H in an oxygen vacancy", "method": "Plane-wave PAW DFT in VASP 6.6.1, with the potentials In_d, Ga_d_GW, Zn, O and H, at 450 eV, in a periodic amorphous cell of about 72 metal atoms, made self-consistent at the one k-point (¼, ¼, ¼). Each run begins with a rough one in PBEsol, which in a charged cell gives a BRMIX warning, as it starts from neutral atoms. Every run is a single point at a structure that r²SCAN relaxed in our DFT code, in a cell that a learned potential had quenched. A defect's structure is a minimum from a search about one site. It needn't be the lowest there, nor its charge the stable one. The cell has one defect for about 100 O, and a uniform background cancels any charge. Its O are matched to the perfect film's by the least movement, which also names any vacant site, and a distance from the defect is from the nearest of that site and its H. r²SCAN and LAK are meta-GGAs, and HSE06 is a screened hybrid. A shift is a core electron's binding energy, as XPS sees it, less its element's mean in the perfect cell. An initial-state shift has no hole, and is that of the depth of r²SCAN's 1s level, for the metals too. A shift with the hole comes from the cost in total energy of taking an electron from one atom's O 1s, In 3d, Ga 2p or Zn 2p shell and out of the cell, while the valence electrons relax, without spin, and the atoms and the other core electrons are held. That cost less the 1s level's depth is set against its mean over eight O, or two atoms of that metal, drawn at random from the perfect cell, and the difference is added to the initial-state shift. A defect's cell is aligned with the perfect one on the levels of the half of the atoms that lie furthest from the defect. The atoms described are any hydroxyl's O, the nearest metal to any H on metal and, where electrons are trapped, the nearby metal or pair of metals whose spheres gain most s electrons in r²SCAN. Beside an H, those must also match the metals that hold the electrons in our DFT code. If that leaves no O or no metal, the most changed one is added, which is that within 4 Å whose 1s level the defect moves most, up or down. In, Ga and Zn count as bonded to O within 2.65, 2.35 and 2.5 Å, and to H within 2.45, 2.2 and 2.25, and H to O within 1.3.", "film's_making": "The film is modelled by 7 cubic, periodic and stoichiometric cells of 161 atoms, with no surface and no hydrogen of their own. A learned potential cooled each from a melt, at 10 K/ps from 1,900 to 700 K, at no pressure. 1 more of this film's cells was dropped for beginning to crystallise. r²SCAN relaxed the cells to zero pressure, though a cube keeps a shear stress of about 1 GPa, and aged them: it put a vacancy (neutral, and +2) or a proton at each O, or a hydride beside each metal atom, relaxed, undid that and relaxed again, and kept any form that was over 0.04 eV lower with no O–O or metal–metal bond. A wider search can still find lower ones. A sputtered or ALD film isn't made so, and its structure may differ.", "known_errors": "An initial-state shift can have the wrong sign beside a defect: in our first 450 or so defects, r²SCAN's hole added 0.4 to 1.0 eV at a hydroxyl, and took 0.3 to 1.0 eV from a metal with trapped electrons, 0.2 ± 0.1 from a hydride's metal and 0.1 ± 0.2 from an O beside a vacancy. Beside a charged defect that was alone, with no free carriers, the shifts would be roughly 0.2 eV higher for each positive charge and lower for each negative one, which can be 100% of them, and that isn't added. The few drawn atoms leave the zero of the shifts with a hole unsure by about 0.04 eV, or 8% of a shift of 0.5 eV. In five defects' cells, a cutoff of 600 eV or four k-points moved r²SCAN's shifts by at most 0.01 eV, or 2% of their mean size. Between gases, such shifts were within about 5% of those of PySCF with all electrons, though each metal had only two or three gases. No larger cell was tried, and no second code has repeated a film.", "lab_check": "Against hydroxyls' measured O 1s shifts in eight crystalline hydroxides and oxyhydroxides, r²SCAN's were 14% (0.16 eV) off on average, mostly too small, which passes our bar of 25%. LAK's and HSE06's were 12% off. In amorphous InGaZnO₄, ZnGa₂O₄ and ZnAl₂O₄, seven separations of O 1s from a metal's line, less the same in that metal's own oxide, were 92% (0.23 eV) off in r²SCAN, which misses that bar, though the sources themselves scatter by 0.1 to 0.3 eV. The shifts of metal–metal bonds in GaSe and InSe had the right sign and were 33% too small, but are too few for a test. No shift at a vacancy or a hydride was checked.", "series": "XPS shifts: single H atoms in oxygen vacancies in amorphous In–Ga–Zn oxide (In:Ga:Zn = 2:1:2)", "cell": {"name": "cell 1, site 77", "atoms_with_no_defect": "In28 Ga14 Zn28 O91", "side_Å": 12.74, "film's_density_g/cm³": 6.03}, "charge": "+1", "hydrogen_is": "H on metal", "metals_about_the_vacant_site_in_the_perfect_film": "In3", "atoms_within_4_Å_of_the_defect_or_described_below,_by_their_numbers_in_this_cell,_xyz_in_Å": "the vacant site: 0.04 -0.52 -0.13; H 160: 0.00 0.00 0.00; In 7: -1.34 0.55 1.12; In 18: 2.10 -0.03 -0.02; O 151: 1.96 -1.77 -1.12; In 13: 0.22 -2.93 -1.04; O 85: -1.42 -1.75 -2.04; O 89: 1.84 1.85 -0.87; O 149: 2.01 0.14 2.09; O 143: -0.95 -1.03 2.77; O 70: -3.04 -0.41 0.46; O 97: -0.52 1.68 2.72; In 3: -1.31 0.13 -3.04; Ga 35: 0.55 2.64 -1.98; O 150: -1.18 -3.63 0.26; O 82: 0.77 0.30 -3.31; O 152: -1.16 2.13 -2.37; Zn 46: 1.44 2.03 2.44; O 126: -2.20 2.58 0.78; Zn 61: -3.22 -1.32 -1.24; In 26: 2.09 -1.27 -3.31; In 14: 0.99 -1.07 3.65", "atoms": [{"line": "O 1s of atom 151", "is": "the most changed O within 4 Å", "neighbours_(and_how_many_O_each_metal_has)": "In at 2.06 Å (4 O), In at 2.09 Å (5 O), In at 2.25 Å (6 O), In at 2.54 Å (7 O)", "from_the_defect_Å": 2.5, "in_the_perfect_film": "In at 2.12 Å (5 O), In at 2.16 Å (6 O), In at 2.21 Å (6 O), In at 2.25 Å (7 O)", "moved_from_there_Å": 0.25, "initial-state_shift_in_r²SCAN_eV": 0.68, "of_which_the_change_from_the_perfect_film_eV": 0.51, "shift_with_the_hole_eV": {"r²SCAN": 0.39, "LAK": 0.4, "HSE06": 0.44}}, {"line": "In 3d of atom 7", "is": "the nearest metal to an H on metal", "neighbours": "O at 2.07, 2.12, 2.23 and 2.31 Å; H at 1.83 Å; nearest metal Zn at 3.17 Å", "from_the_defect_Å": 1.83, "in_the_perfect_film": "O at 2.07, 2.08, 2.12, 2.28 and 2.32 Å; nearest metal Zn at 3.18 Å", "moved_from_there_Å": 0.14, "initial-state_shift_in_r²SCAN_eV": 0.41, "of_which_the_change_from_the_perfect_film_eV": 0.34, "shift_with_the_hole_eV": {"r²SCAN": 0.16, "LAK": 0.16, "HSE06": 0.19}}], "other_atoms_within_4_Å": {"columns": "the atom (and its neighbours), its distance from the defect in Å, its initial-state shift in r²SCAN, and the change in that from the perfect film, in eV", "rows": ["In 18 (4 O and 1 H, was 5 O) 2.10 0.63 0.59", "In 13 (5 O, was 6 O) 2.58 0.49 0.24", "O 85 (In2Zn2) 2.70 0.35 0.23", "O 89 (In2GaZn) 2.76 0.53 0.15", "O 149 (In2Zn2) 2.90 0.71 0.24", "O 143 (In3Zn) 3.10 0.19 0.07", "O 70 (InZn2) 3.11 -0.08 0.05", "O 97 (In2Zn2) 3.24 -0.33 0.02", "In 3 (5 O) 3.27 0.04 0.06", "Ga 35 (4 O) 3.34 0.18 0.06", "O 150 (In2Ga) 3.36 0.11 0.21", "O 82 (In2Zn) 3.37 -0.48 0.10", "O 152 (InGaZn) 3.39 0.43 0.02", "Zn 46 (4 O) 3.48 -0.10 0.04", "O 126 (In3Zn) 3.48 -0.08 0.07", "Zn 61 (4 O) 3.54 0.12 0.03", "In 26 (6 O) 3.86 -0.01 0.17", "In 14 (5 O) 3.92 0.32 0.03"]}, "initial-state_shifts_in_r²SCAN_of_the_cell's_90_O": {"mean_change_from_the_perfect_film_of_the_11_within_4_Å_eV": 0.15, "greatest_eV": {"here": 1.14, "at_the_same_sites_in_the_perfect_film": 1.14}, "number_over_+0.8_eV": {"here": 2, "at_the_same_sites_in_the_perfect_film": 1}}, "rough_addition_to_the_shifts_beside_the_defect_if_it_were_alone,_with_no_background_or_free_carriers,_as_a_point_charge_in_the_film's_calculated_static_permittivity_eV": 0.2, "mean_seconds_for_one_hole_on_16_vCPUs,_with_the_last_two_starting_from_r²SCAN's_orbitals": {"the start in PBEsol": 272, "r²SCAN": 492, "LAK": 652, "HSE06": 3070}, "run_times": ["r²SCAN ground state, with core levels and field gradients, in VASP, 2 runs (161 atoms): 555 to 853 s each on 16 vCPUs (Intel Xeon).", "single points with a core hole in r²SCAN, then LAK, then HSE06, in VASP, 2 runs (161 atoms): 3,832 to 5,141 s each on 16 vCPUs (AMD EPYC, Intel Xeon).", "LAK ground state, with core levels and field gradients, in VASP (161 atoms): 1,030 s on 16 vCPUs (AMD EPYC).", "HSE06 ground state, with core levels and field gradients, in VASP (161 atoms): 2,762 s on 16 vCPUs (AMD EPYC)."]}